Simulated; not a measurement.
{"formula": "Ba2RuO4", "space_group": "I4/mmm", "property": "band gap", "method": {"name": "HSE06, without phonons or spin–orbit coupling", "program": "dft", "known_error": "In our tests HSE06 and r²SCAN disagreed on which magnets are half-metals, as on Co₂MnSi and Co₂FeSi, and we have no test of one spin's gap against measurement."}, "notes": ["HSE06 exaggerates a metal's splitting of the spins, and can make a half-metal of one that really has no such gap, or no moments.", "The calculation keeps the crystal's symmetry, so it could miss a gap that needs orbitals or charges to order, or atoms to pair.", "Spin–orbit coupling, which is left out, can open a gap in a partly filled 4d or 5d shell.", "The remaining notes are on the crystal's structure and ground state.", "Without a U, r²SCAN can turn an insulating oxide or halide with moments into a metal.", "r²SCAN can give a metal moments that are too large, or that the real one lacks, and can choose the wrong order."], "caution": "Some of these results are doubtful; see the notes after them.", "structure": {"cell": {"a": 4.002, "c": 13.385}, "sites": [["Ba", "4e", 0, 0, 0.3549], ["Ru", "2a", 0, 0, 0], ["O", "4c", 0, 0.5, 0], ["O", "4e", 0, 0, 0.1531]], "relaxed_in": "r²SCAN", "starting_structure": "a calculated one from the Materials Project"}, "values": {"band_gap_eV": 0.0, "gap_of_one_spin_eV": 1.07}, "ground_state": {"method": "r²SCAN", "program": "dft", "energy_above_hull_meV_per_atom": 0, "band_gap_eV": 0.0, "magnetic_order": "ferromagnetic", "kind_of_order_is_decided_in_this_method": false}, "notes_on_the_results": {"notes": ["It is a half-metal in HSE06: the majority spin has a gap of 1.07 eV, with the Fermi level about 0.9 eV above the gap's lower edge.", "HSE06's state is the lower of two that were found with the d or f orbitals filled differently, by 7 meV per atom.", "In r²SCAN it isn't a half-metal.", "The remaining notes are on the crystal's structure and ground state.", "The magnetic order is undecided, since the lowest states are too close to rank with confidence.", "The ground state leaves out spin–orbit coupling, which is strong on Ru, and can change or remove the moments, and with them the order and any gap."]}, "run_times": {"this_property": ["HSE06 single point with band energies, 2 runs (7 atoms, 147 k-points, bands at 8 k-points, spin-polarised): 2.1 to 7.9 min each on 16 vCPUs (Intel Xeon).", "PBEsol+U single point, 3 runs (7 atoms, 32 k-points, spin-polarised): 2 to 9 s each on 4 vCPUs, summing to 17 s.", "PBEsol+U search for the lowest filling of the orbitals (7 atoms, 32 k-points, spin-polarised, light settings): 1.7 min on 4 vCPUs (AMD EPYC).", "PBEsol+U single point (7 atoms, 32 k-points, spin-polarised): 7 s on 4 vCPUs (Intel Xeon Platinum 8488C).", "Together these used 2.8 vCPU-hours."]}}